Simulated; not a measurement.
{"formula": "HoPtGe", "space_group": "Pnma", "property": "plasma frequency and Fermi velocity", "method": {"name": "r²SCAN", "program": "Our DFT code and BoltzTraP2 26.3.1", "known_error": "In our tests on 28 metals, its plasma frequencies missed the measured ones by 13% in the median and were mostly too high, most of all in the magnets Fe and FeSn, at 1.7 and 2.6 times the measured."}, "notes": ["BoltzTraP2 interpolated the bands from 1001 irreducible k-points. The sums over the Fermi surface are at 300 K, without spin–orbit coupling. The plasma frequency is Drude's, unscreened. All electrons are taken to have one mean free path λ, which isn't calculated. Correlations that make electrons heavier are left out.", "The remaining notes are on the crystal's structure and ground state.", "A real form can lie above another if it is made at high pressure or temperature. DFT can also misrank two forms, as r²SCAN puts rutile above anatase, and hcp Co above bcc.", "Ho is calculated as trivalent, with its 4f electrons held in the core, so their moment and levels are left out. Its PAW file is pslibrary's, regenerated with an added f projector that was set by agreement with VASP.", "The ground state's values with spin–orbit coupling are our DFT code's without it, plus the changes that VASP finds in r²SCAN, since our DFT code can't add it with our PAW files that hold 4f electrons in the core."], "caution": "The crystal's structure or ground state is in some doubt; see the notes after the results.", "values": {"plasma_frequency_eV": 4.05, "rms_fermi_velocity_1e5_m_per_s": 5.6, "resistivity_times_mean_free_path_1e-16_ohm_m2": 17.7, "lowest_plasma_frequency_eV": 3.46, "highest_plasma_frequency_eV": 4.94, "resistivity_times_mean_free_path_along_best_axis_1e-16_ohm_m2": 11.8, "resistivity_times_mean_free_path_along_worst_axis_1e-16_ohm_m2": 26.4}, "structure": {"cell": {"a": 6.981, "b": 4.335, "c": 7.551}, "sites": [["Ho", "4c", 0.0034, 0.25, 0.2044], ["Pt", "4c", 0.2949, 0.25, 0.9164], ["Ge", "4c", 0.1899, 0.25, 0.5893]], "relaxed_in": "r²SCAN", "starting_structure": "a calculated one from the Materials Project"}, "ground_state": {"method": "r²SCAN", "program": "our DFT code", "energy_above_hull_meV_per_atom": 6, "magnetic_order_without_4f_moments": "none"}, "notes_on_the_results": {"notes": ["The plasma frequency is 4.94 eV along b, 3.59 along a and 3.46 along c, with a root mean square of 4.05. On their own k-mesh, these sums have 0.38 states per eV and atom at the Fermi level.", "The resistivity times λ is 11.8 × 10⁻¹⁶ Ω m² along b, 21.4 along a and 26.4 along c, with a harmonic mean of 17.7.", "The remaining notes are on the crystal's structure and ground state.", "The crystal lies 6 meV per atom above another structure of this formula, one built by analogy with a form of HoPdGe, in space group Pmmn."]}, "run_times": {"this_property": ["Our DFT code, r²SCAN single point with band energies, 7 runs (12 atoms, 192 k-points): from 12 s (bands at 69 k-points) to 51 s (bands at 1,001 k-points) on 16 vCPUs (AMD EPYC), summing to 2.7 min.", "BoltzTraP2, band interpolation and Boltzmann transport, 4 runs (12 atoms, 6 bands): from 4 s (69 irreducible k-points) to 14 s (1,001 irreducible k-points) on 4 vCPUs (Intel Xeon), summing to 28 s.", "Together these used 45 vCPU-minutes."]}}